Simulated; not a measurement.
{"formula": "Sc2Ir3Ga", "space_group": "P-3m1", "property": "optical response and colour of a metal", "method": {"name": "r²SCAN", "program": "dft", "known_error": "In our tests on 21 metals, its reflectance near 633 nm missed the measured one by 4 percentage points in the median, but by 19 to 28 in copper, TiN and AuAl₂, and in an earlier test by 38 in VN."}, "notes": ["The spectrum is that of independent particles, without local fields or spin–orbit coupling. The free electrons' damping isn't calculated, but taken as 0.1 eV. The transitions between bands are smeared by 0.1 eV, and their lifetimes, which would smooth peaks and dips, are left out.", "A reflectance is a flat surface's at normal incidence, and the colour is that of its mirror reflection in daylight. They and ε are means over polarisations. The film is free-standing and has that mean ε, and the sunlight is AM1.5G. The sphere is far smaller than the wavelength, and a value for a range is a mean over photon energy. The dip is the lowest clear local minimum from 390 to 750 nm, and its place is only rough."], "caution": "Some of these results are doubtful; see the notes after them.", "values": {"unscreened_plasma_energy_of_free_electrons_eV": null, "polarisation_of_plasmon_and_onset": "none, as they are those of the mean ε", "lowest_plasmon_eV": null, "interband_onset_eV": null, "reflectance_percent": {"450 nm": 40, "550 nm": 52, "633 nm": 57, "650 nm": 59}, "permittivity_at_633_nm": {"ε1": -3.8, "ε2": 19}, "dip_in_reflectance": {"wavelength_nm": 410, "reflectance_percent": 36}, "interband_ε2": {"0.5 eV": 74, "0.75 eV": 60, "1 eV": 55, "1.25 eV": 48, "1.5 eV": 37, "2 eV": 18, "3 eV": 9.9, "5 eV": 16}, "plasmonic_quality_−ε1/ε2_at_633_nm": 0.2, "colour_CIELAB": {"L*": 77, "a*": 0, "b*": 12, "C*": 12}, "sunlight_absorbed_by_an_opaque_piece_percent": 42, "daylight_through_a_10_nm_film_percent": 28, "width_of_hyperbolic_range_eV": 0.0, "absorption_of_a_small_sphere_in_water_um2_per_um3": {"400 to 700 nm": 17, "700 to 1350 nm": 3.6}, "mean_interband_ε2_from_800_to_2500_nm": 54}, "structure": {"cell": {"a": 4.443, "c": 10.894}, "sites": [["Sc", "1a", 0, 0, 0], ["Sc", "1b", 0, 0, 0.5], ["Sc", "2d", "1/3", "2/3", 0.1742], ["Ir", "2c", 0, 0, 0.2536], ["Ir", "2d", "1/3", "2/3", 0.419], ["Ir", "2d", "1/3", "2/3", 0.9138], ["Ga", "2d", "1/3", "2/3", 0.6643]], "relaxed_in": "r²SCAN", "starting_structure": "a guess, made by putting other elements into another crystal's structure, and relaxing or resizing it with learned potentials"}, "ground_state": {"method": "r²SCAN", "program": "dft", "energy_above_hull_meV_per_atom": 12, "magnetic_order": "none"}, "notes_on_the_results": {"notes": ["In this method it is a semimetal, whose few free carriers depend on how the Fermi level is smeared. Their plasma energy comes out about 1.3 eV (1.3 across c and 1.2 along c), which is too rough to count as a value, and the plasmon gets none either.", "Up to 8 eV, the mean ε₂ of the transitions between bands has local peaks of 74 at 0.5 eV and 18 at 4.8 eV. It is already over 1 at 0.3 eV, the lowest energy that is looked at, so no onset is given.", "At 633 nm, depending on the polarisation, it reflects 56% across c and 58% along c, a contrast of 2 points.", "Between 0.5 and 5 eV, a small sphere of it in water absorbs with its most prominent peak at 2.72 eV, where its cross-section for each volume is 22 μm² per μm³ and ε is 1.1 + 10i for the polarisation that absorbs most. By 5 eV that cross-section has risen further, to 33. The sphere's plasmon needs ε₁ near −3.5 and a small ε₂.", "From 2.47 eV to 2.60 eV, ε₁ is negative for one polarisation and positive for another, and that is the widest of several such stretches. But to count as hyperbolic it has to be larger in size than ε₂ in both, and no such range is 0.05 eV wide. Within that stretch it comes nearest at 2.53 eV, where ε is 0.59 + 12i across c and −0.66 + 12i along c.", "The remaining notes are on the crystal's structure and ground state.", "The ground state's bands, in r²SCAN, touch or overlap only slightly, and that functional can close a real gap."]}, "run_times": {"this_property": ["r²SCAN single point with independent-particle optics (12 atoms, 400 k-points, 194 bands, k·p interpolation between the k-points): 1.9 min on 4 vCPUs (AMD EPYC)."]}}